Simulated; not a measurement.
{"formula": "Pt2FeAl", "space_group": "Pmmm", "property": "electric field gradients and quadrupole couplings", "method": {"name": "r²SCAN", "program": "dft", "known_error": "These runs use the DFT code's usual PAW data, as the ground state did."}, "notes": ["The gradients are for atoms at rest. Vzz is the tensor's principal value of largest size. A coupling is the size of eQVzz/h, for the isotope's tabulated quadrupole moment Q (Stone, IAEA, INDC(NDS)-0833, 2021).", "Spin–orbit coupling is left out, which can move the gradients at and beside Pt. In our tests it moved some heavy elements' by next to nothing, and Bi's in Bi₂Se₃ by over half.", "We haven't compared a gradient at Pt with measurement, so the known error doesn't cover it.", "The remaining notes are on the crystal's structure and ground state.", "r²SCAN puts the magnetic metals Cr, Fe and Co too low in energy beside many of their compounds, so one that has been made can seem unstable, most of all where that element is among its competing phases.", "r²SCAN can give a metal moments that are too large, or that the real one lacks, and can choose the wrong order."], "caution": "Some of these results are doubtful; see the notes after them.", "structure": {"cell": {"a": 2.787, "b": 3.613, "c": 5.609}, "sites": [["Pt", "2q", 0, 0, 0.2498], ["Fe", "1f", 0.5, 0.5, 0], ["Al", "1h", 0.5, 0.5, 0.5]], "relaxed_in": "r²SCAN", "starting_structure": "a calculated one from the Alexandria database"}, "values": {"sites": {"Pt": {"Vzz_1e21_V_per_m2": 12.0, "asymmetry": 0.25, "Vzz_axis": "along b"}, "Fe": {"Vzz_1e21_V_per_m2": -4.67, "asymmetry": 0.27}, "Al": {"Vzz_1e21_V_per_m2": 0.67, "asymmetry": 0.06, "isotope": "27Al", "quadrupole_coupling_size_MHz": 2.36, "highest_NQR_line_MHz": 0.708}}}, "ground_state": {"method": "r²SCAN", "program": "dft", "energy_above_hull_meV_per_atom": 50, "magnetic_order": "antiferromagnetic", "kind_of_order_is_decided_in_this_method": false}, "notes_on_the_results": {"notes": ["By Löwdin's projections in the DFT code, Pt's d orbitals hold 9.05 electrons, and dxy + dx²−y² − (dxz + dyz)/2 − dz² is −0.03, with z along the axis of Vzz. These counts move charge from anions to cations, so they compare only between sites with like neighbours, and to about 0.03 electron. A positive imbalance makes Vzz more positive, but uneven p orbitals, which aren't counted, often outweigh it.", "The gradient at Pt is what is left of large parts that cancel.", "At Fe and Al, a coarser mesh of k-points may change the gradient by up to a quarter, or by 0.04 × 10²¹ V/m² where it is small.", "The gradients are those of the magnetic state, whose order, uneven filling of the orbitals or slight distortion can give a site a gradient or an asymmetry that the structure's symmetry forbids. Where it makes a site's atoms differ, the largest is given. Vzz runs from +11.7 to +12.0 at Pt and from +0.61 to +0.67 at Al. An NQR line leaves out the hyperfine field of that order, which would split it.", "The remaining notes are on the crystal's structure and ground state.", "The magnetic order is undecided, since the lowest states are too close to rank with confidence."]}, "run_times": {"this_property": ["r²SCAN single point with electric field gradients (16 atoms, 768 k-points, spin-polarised): 1.9 min on 16 vCPUs (Intel Xeon).", "r²SCAN single point with electric field gradients on a coarser k-mesh as a check (16 atoms, 420 k-points, spin-polarised): 75 s on 16 vCPUs (Intel Xeon).", "r²SCAN single point (16 atoms, 1,152 k-points, spin-polarised): 2.2 min on 16 vCPUs (Intel Xeon).", "Together these used 85 vCPU-minutes."]}}